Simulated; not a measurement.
{"material": "P6₂22 TaGe₂(10-10) on P-3m1 ZrTe₂(0001)", "family": "joints between two conductors", "design": {"substrate": "ZrTe2", "film": "TaGe2", "fit": 1}, "method": "One abrupt interface between two stoichiometric slabs in vacuum, at 0 K, with the film strained to the substrate. Indices are on the axes of each space group's standard setting. Each crystal was relaxed beforehand in r²SCAN+rVV10 in VASP. The learned potential PET-MAD ranked its faces and endings, and with D3 chose the arrangement, and but for magnetic metals and some other magnets set the film's thinning and inner displacements and each slab's far face, which DFT holds as they are. r²SCAN+rVV10 in our DFT code (PAW, 480 eV, dipole correction) relaxed up to 6 Å on each side of the interface, and the same atoms of each slab alone, for up to three pairs of endings. The values are those of the pair with the highest work of separation less the cost of its two cuts, which is the potential's less what the bare slabs gain in DFT.", "check_against_measurements": {"summary": "The works were compared with published values for 30 pairs. The 6 pairs of solid elements, whose values rest on estimated surface energies, were 0.27 J/m² off (root mean square), but the 24 of a metal on a carbide, nitride or boride, mostly measured as liquid drops and then raised by 28% (the median by which the solid metals' calculated surface energies exceed their liquids' measured surface tensions), were 1.3 J/m² too high on average, and their differences hardly beat predicting none (1.15 against 1.26 J/m²). The work functions of 41 faces, nearly all of elements, were 0.31 eV off, and 0.11 eV too low on average. Works between other compounds, and the distance, are unchecked. About a fifth of the library was added after this comparison: most of its magnets, ordered alloys and semimetals, every crystal of over 24 atoms, and those with Pr, Nd or a noble gas.", "properties": {"work of separation": {"bar": "missed, with an error in a change of 1.18 J/m², against a bar of 0.45 and 1.44 for predicting no change", "least_change_taken_as_resolved": "1.45 J/m²"}, "contact potential": {"bar": "missed, with an error in a change of 0.41 eV, against a bar of 0.30 and 0.82 for predicting no change", "least_change_taken_as_resolved": "0.45 eV"}}}, "warnings": ["Nothing tests how far the two crystals would react in time, or whether this interface could be grown. Other faces, endings or oxygen contents can give very different values."], "caution": "Some of these results are doubtful; see the notes after them.", "substrate": {"formula": "ZrTe2", "space_group": "P-3m1", "lattice_lengths_A": [3.989, 3.989, 6.779], "face": "(0001)", "cells_in_the_ending": 1, "outer_planes_before_relaxing": "Te, Zr at 1.8 Å", "on_the_relaxed_bare_face": "each element's outermost atom lies at a depth of 0.0 Å for Te and 1.8 Å for Zr", "bare_work_function_eV": 5.01}, "film": {"formula": "TaGe2", "space_group": "P6_222", "lattice_lengths_A": [4.948, 4.948, 6.731], "face": "(10-10)", "cells_in_the_ending": 1, "outer_planes_before_relaxing": "Ta, Ge₂ at 0.7 Å, Ge at 1.4 Å, Ta₂ at 2.1 Å", "on_the_relaxed_bare_face": "each element's outermost atom lies at a depth of 0.0 Å for Ta and 0.1 Å for Ge", "note": "The lattice lengths are the unstrained crystal's, and the bare levels the strained film's.", "bare_work_function_eV": 4.01}, "fit": "4 cells of TaGe₂(10-10) on 10 of ZrTe₂(0001), with [0001] along [1-100], in 137.8 Å² and 168 atoms; the film is strained by +2.6% and +0.8% in the plane and −0.6% along its normal", "values": {"work_of_separation_J_per_m2": 1.07, "shortest_distance_across_A": 2.75, "contact_potential_eV": -1.0}, "standard_errors": {}, "definitions": {"work_of_separation_J_per_m2": "The energy to part the interface into two relaxed slabs, with the film still strained.", "shortest_distance_across_A": "The shortest distance between an atom of the substrate and one of the film.", "contact_potential_eV": "The film's work function less the substrate's, on the bare faces that join."}, "search": ["the learned potential PET-MAD, with D3's dispersion, relaxed 32 placings of 2 pairs of endings, and has a work of separation of 1.22 J/m² for this one", "ZrTe₂ ends, before relaxing and in one cell of its face, in Te, Zr at 1.8 Å", "TaGe₂ ends, before relaxing and in one cell of its face, in Ta, Ge₂ at 0.7 Å, Ge at 1.4 Å, Ta₂ at 2.1 Å", "TaGe₂ is chiral, and the search may have laid it in either hand"], "other_endings": ["in the same DFT with TaGe₂ ending in Ge₂, Ge at 0.7 Å, Ta₂ at 1.4 Å, Ge at 2.2 Å, which ranks 0.53 J/m² behind: contact potential −0.31 eV and work of separation 0.51 J/m², with a bare work function of 4.70 eV for TaGe₂ and Ge–Te nearest across (its joined cell's furthest atom, of Ge, moved 0.37 Å)"], "bonding": "shortest distance across 2.75 Å (Ta–Te, the film's atom first); contacts within 1.17 times their covalent radii and 0.7 Å of both atoms' shortest: Ta–Te 4.4 per nm² at 2.75–3.35 Å", "structure": {"cell_A": [[0.0, 6.908, 0.0], [-19.943, 0.0, 0.0], [0.0, 0.0, 38.4]], "symbols": "Te Zr Te Te Zr Te Te Zr Te Te Zr Te Te Zr Te Te Zr Te Te Zr Te Te Zr Te Te Zr Te Te Zr Te Te Zr Te Te Zr Te Te Zr Te Te Zr Te Te Zr Te Te Zr Te Te Zr Te Te Zr Te Te Zr Te Te Zr Te Ge Ge Ge Ta Ta Ge Ge Ge Ta Ge Ge Ge Ta Ta Ge Ge Ge Ta Ge Ge Ge Ta Ta Ge Ge Ge Ta Ge Ge Ge Ta Ta Ge Ge Ge Ta Ge Ge Ge Ta Ta Ge Ge Ge Ta Ge Ge Ge Ta Ta Ge Ge Ge Ta Ge Ge Ge Ta Ta Ge Ge Ge Ta Ge Ge Ge Ta Ta Ge Ge Ge Ta Ge Ge Ge Ta Ta Ge Ge Ge Ta Ge Ge Ge Ta Ta Ge Ge Ge Ta Ge Ge Ge Ta Ta Ge Ge Ge Ta Ge Ge Ge Ta Ta Ge Ge Ge Ta", "substrate_atoms": 60, "positions_from_the_learned_potential_A": [[-13.97, 1.15, 6.98], [-15.97, 6.89, 8.75], [-15.97, 2.3, 10.51], [-13.84, 1.06, 13.83], [-15.83, 6.89, 15.59], [-15.95, 2.28, 17.32], [-15.96, 4.6, 6.98], [-17.96, 3.44, 8.75], [-17.96, 5.75, 10.51], [-15.84, 4.6, 13.81], [-17.89, 3.35, 15.42], [-18.05, 5.69, 17.2], [-9.98, 1.15, 6.98], [-11.98, 6.89, 8.75], [-11.98, 2.3, 10.51], [-9.99, 1.15, 13.81], [-11.86, 6.85, 15.67], [-11.91, 2.29, 17.37], [-11.97, 4.6, 6.98], [-13.97, 3.44, 8.75], [-13.97, 5.75, 10.51], [-11.92, 4.61, 13.83], [-13.89, 3.35, 15.54], [-13.92, 5.64, 17.4], [-5.99, 1.15, 6.98], [-7.99, 6.89, 8.75], [-7.99, 2.3, 10.51], [-6.09, 1.16, 13.72], [-8.04, 0.03, 15.57], [-7.93, 2.35, 17.3], [-7.98, 4.6, 6.98], [-9.98, 3.44, 8.75], [-9.98, 5.75, 10.51], [-8.02, 4.65, 13.78], [-9.95, 3.44, 15.56], [-9.9, 5.69, 17.59], [-2.0, 1.15, 6.98], [-4.0, 6.89, 8.75], [-4.0, 2.3, 10.51], [-2.02, 1.14, 13.63], [-4.06, 0.1, 15.41], [-3.95, 2.36, 17.22], [-3.99, 4.6, 6.98], [-6.0, 3.44, 8.75], [-5.99, 5.75, 10.51], [-4.02, 4.65, 13.72], [-6.0, 3.45, 15.44], [-5.93, 5.79, 17.27], [-17.95, 1.15, 6.98], [-0.01, 6.89, 8.75], [-0.01, 2.3, 10.51], [-17.8, 1.08, 13.71], [-19.92, 0.07, 15.35], [-0.01, 2.3, 17.19], [-0.01, 4.6, 6.98], [-2.01, 3.44, 8.75], [-2.01, 5.75, 10.51], [-19.88, 4.6, 13.7], [-1.98, 3.41, 15.36], [-1.97, 5.79, 17.13], [-15.83, 3.68, 31.42], [-18.79, 1.33, 31.41], [-17.32, 5.95, 30.81], [-18.5, 3.7, 30.03], [-16.14, 1.31, 30.03], [-14.82, 5.96, 29.55], [-18.6, 1.34, 28.67], [-16.04, 3.67, 28.67], [-17.32, 5.96, 27.92], [-18.6, 3.65, 27.28], [-16.04, 1.36, 27.28], [-14.83, 5.96, 26.63], [-16.08, 3.66, 25.85], [-18.57, 1.35, 25.85], [-17.32, 5.96, 25.11], [-16.11, 1.37, 24.42], [-18.53, 3.64, 24.41], [-14.83, 5.97, 23.76], [-16.07, 3.67, 23.0], [-18.57, 1.34, 22.98], [-17.31, 5.97, 22.45], [-18.55, 3.69, 21.64], [-16.06, 1.33, 21.65], [-14.76, 5.98, 20.73], [-18.4, 1.48, 20.14], [-16.17, 3.66, 20.14], [-17.25, 6.06, 19.8], [-0.87, 3.68, 31.42], [-3.83, 1.33, 31.41], [-2.36, 5.95, 30.81], [-3.54, 3.7, 30.03], [-1.19, 1.31, 30.03], [-19.81, 5.96, 29.55], [-3.64, 1.34, 28.67], [-1.08, 3.67, 28.67], [-2.37, 5.96, 27.92], [-3.64, 3.65, 27.28], [-1.08, 1.36, 27.28], [-19.81, 5.96, 26.63], [-1.12, 3.66, 25.85], [-3.61, 1.35, 25.85], [-2.36, 5.96, 25.11], [-1.15, 1.37, 24.41], [-3.57, 3.64, 24.42], [-19.81, 5.96, 23.75], [-1.11, 3.66, 22.98], [-3.62, 1.34, 22.99], [-2.36, 5.95, 22.49], [-3.61, 3.71, 21.63], [-1.13, 1.29, 21.63], [-19.78, 5.97, 20.7], [-3.52, 1.36, 20.15], [-1.24, 3.54, 20.16], [-2.38, 5.89, 19.85], [-5.86, 3.68, 31.42], [-8.82, 1.33, 31.41], [-7.34, 5.95, 30.81], [-8.53, 3.7, 30.03], [-6.17, 1.31, 30.03], [-4.85, 5.96, 29.55], [-8.63, 1.34, 28.67], [-6.07, 3.67, 28.67], [-7.35, 5.96, 27.92], [-8.62, 3.65, 27.28], [-6.07, 1.36, 27.28], [-4.86, 5.96, 26.63], [-6.1, 3.66, 25.85], [-8.6, 1.35, 25.85], [-7.35, 5.96, 25.11], [-6.13, 1.37, 24.4], [-8.55, 3.65, 24.42], [-4.87, 5.94, 23.75], [-6.11, 3.67, 22.96], [-8.59, 1.34, 23.0], [-7.34, 5.95, 22.4], [-8.64, 3.68, 21.66], [-6.11, 1.33, 21.61], [-4.91, 5.94, 20.67], [-8.48, 1.38, 20.14], [-6.38, 3.51, 20.1], [-7.44, 5.89, 19.68], [-10.84, 3.68, 31.42], [-13.81, 1.33, 31.41], [-12.33, 5.95, 30.81], [-13.51, 3.7, 30.03], [-11.16, 1.31, 30.03], [-9.83, 5.96, 29.55], [-13.61, 1.34, 28.67], [-11.05, 3.67, 28.67], [-12.34, 5.96, 27.92], [-13.61, 3.65, 27.28], [-11.06, 1.36, 27.28], [-9.84, 5.96, 26.63], [-11.09, 3.66, 25.85], [-13.58, 1.35, 25.85], [-12.34, 5.96, 25.11], [-11.13, 1.36, 24.42], [-13.55, 3.64, 24.41], [-9.85, 5.96, 23.75], [-11.11, 3.67, 23.0], [-13.57, 1.34, 22.99], [-12.34, 5.96, 22.38], [-13.61, 3.67, 21.65], [-11.08, 1.35, 21.64], [-9.85, 5.96, 20.87], [-13.42, 1.45, 20.13], [-11.32, 3.62, 20.12], [-12.22, 6.07, 19.65]], "relaxed_positions_A": [[-13.97, 1.15, 6.98], [-15.97, 6.89, 8.75], [-15.97, 2.3, 10.51], [-13.87, 1.08, 13.79], [-15.86, 6.89, 15.55], [-15.95, 2.29, 17.29], [-15.96, 4.6, 6.98], [-17.96, 3.44, 8.75], [-17.96, 5.75, 10.51], [-15.88, 4.6, 13.79], [-17.91, 3.34, 15.42], [-18.01, 5.69, 17.2], [-9.98, 1.15, 6.98], [-11.98, 6.89, 8.75], [-11.98, 2.3, 10.51], [-9.99, 1.15, 13.74], [-11.87, 6.88, 15.61], [-11.9, 2.3, 17.3], [-11.97, 4.6, 6.98], [-13.97, 3.44, 8.75], [-13.97, 5.75, 10.51], [-11.94, 4.63, 13.79], [-13.89, 3.35, 15.51], [-13.91, 5.67, 17.39], [-5.99, 1.15, 6.98], [-7.99, 6.89, 8.75], [-7.99, 2.3, 10.51], [-6.05, 1.19, 13.66], [-8.0, 0.05, 15.48], [-7.93, 2.33, 17.22], [-7.98, 4.6, 6.98], [-9.98, 3.44, 8.75], [-9.98, 5.75, 10.51], [-8.02, 4.66, 13.71], [-9.94, 3.43, 15.48], [-9.88, 5.69, 17.5], [-2.0, 1.15, 6.98], [-4.0, 6.89, 8.75], [-4.0, 2.3, 10.51], [-2.0, 1.15, 13.62], [-4.06, 0.09, 15.37], [-3.98, 2.32, 17.17], [-3.99, 4.6, 6.98], [-6.0, 3.44, 8.75], [-5.99, 5.75, 10.51], [-4.0, 4.66, 13.67], [-6.0, 3.48, 15.39], [-5.96, 5.79, 17.25], [-17.95, 1.15, 6.98], [-0.01, 6.89, 8.75], [-0.01, 2.3, 10.51], [-17.84, 1.08, 13.7], [-19.94, 0.04, 15.37], [-0.02, 2.28, 17.19], [-0.01, 4.6, 6.98], [-2.01, 3.44, 8.75], [-2.01, 5.75, 10.51], [-19.9, 4.61, 13.69], [-2.0, 3.4, 15.36], [-2.0, 5.77, 17.13], [-15.84, 3.67, 31.46], [-18.81, 1.33, 31.45], [-17.33, 5.95, 30.85], [-18.51, 3.7, 30.07], [-16.16, 1.3, 30.07], [-14.83, 5.96, 29.59], [-18.61, 1.33, 28.71], [-16.05, 3.67, 28.71], [-17.34, 5.96, 27.96], [-18.61, 3.65, 27.32], [-16.06, 1.35, 27.33], [-14.84, 5.95, 26.67], [-16.09, 3.66, 25.89], [-18.58, 1.34, 25.89], [-17.34, 5.95, 25.15], [-16.11, 1.37, 24.45], [-18.56, 3.63, 24.44], [-14.83, 5.96, 23.77], [-16.12, 3.68, 23.02], [-18.55, 1.34, 23.0], [-17.33, 5.97, 22.5], [-18.58, 3.67, 21.63], [-16.06, 1.34, 21.68], [-14.82, 5.98, 20.84], [-18.34, 1.46, 20.08], [-16.25, 3.61, 20.1], [-17.32, 5.98, 19.85], [-0.89, 3.67, 31.46], [-3.85, 1.33, 31.45], [-2.37, 5.95, 30.85], [-3.56, 3.7, 30.07], [-1.2, 1.3, 30.07], [-19.82, 5.96, 29.59], [-3.65, 1.33, 28.71], [-1.09, 3.67, 28.71], [-2.38, 5.96, 27.96], [-3.65, 3.65, 27.32], [-1.1, 1.35, 27.33], [-19.83, 5.95, 26.67], [-1.13, 3.66, 25.89], [-3.62, 1.34, 25.89], [-2.38, 5.95, 25.15], [-1.15, 1.37, 24.45], [-3.61, 3.62, 24.45], [-19.83, 5.96, 23.77], [-1.16, 3.66, 23.0], [-3.59, 1.33, 23.01], [-2.38, 5.95, 22.51], [-3.65, 3.67, 21.65], [-1.11, 1.31, 21.64], [-19.81, 5.95, 20.82], [-3.43, 1.4, 20.1], [-1.34, 3.53, 20.11], [-2.36, 5.92, 19.87], [-5.87, 3.67, 31.46], [-8.83, 1.33, 31.45], [-7.36, 5.95, 30.85], [-8.54, 3.7, 30.07], [-6.18, 1.3, 30.07], [-4.86, 5.96, 29.59], [-8.64, 1.33, 28.71], [-6.08, 3.67, 28.71], [-7.37, 5.96, 27.96], [-8.64, 3.65, 27.32], [-6.08, 1.35, 27.33], [-4.87, 5.95, 26.67], [-6.12, 3.66, 25.89], [-8.61, 1.34, 25.89], [-7.36, 5.95, 25.15], [-6.14, 1.37, 24.44], [-8.59, 3.63, 24.44], [-4.88, 5.94, 23.76], [-6.16, 3.66, 22.98], [-8.57, 1.32, 23.01], [-7.36, 5.94, 22.44], [-8.69, 3.66, 21.66], [-6.09, 1.32, 21.61], [-4.89, 5.93, 20.8], [-8.42, 1.4, 20.12], [-6.43, 3.53, 20.07], [-7.41, 5.92, 19.75], [-10.86, 3.67, 31.46], [-13.82, 1.33, 31.45], [-12.34, 5.95, 30.85], [-13.53, 3.7, 30.07], [-11.17, 1.3, 30.07], [-9.85, 5.96, 29.59], [-13.63, 1.33, 28.71], [-11.07, 3.67, 28.71], [-12.35, 5.96, 27.96], [-13.62, 3.65, 27.32], [-11.07, 1.35, 27.33], [-9.86, 5.95, 26.67], [-11.1, 3.66, 25.89], [-13.6, 1.34, 25.89], [-12.35, 5.95, 25.15], [-11.13, 1.37, 24.44], [-13.58, 3.63, 24.45], [-9.86, 5.95, 23.76], [-11.15, 3.68, 23.02], [-13.56, 1.33, 23.0], [-12.36, 5.96, 22.44], [-13.65, 3.67, 21.64], [-11.06, 1.35, 21.66], [-9.87, 5.96, 20.86], [-13.37, 1.45, 20.08], [-11.34, 3.6, 20.11], [-12.33, 6.0, 19.75]], "largest_force_eV_per_A": 0.01}, "notes_on_the_results": {"warnings": ["ZrTe₂ has few states at its Fermi level, which its faces, strain or doping can therefore move, and it's calculated without spin–orbit coupling."]}, "run_times": ["structure search with the learned potential PET-MAD and D3 (168 atoms): 225 s on 16 vCPUs (AMD EPYC).", "r²SCAN+rVV10 relaxation of a slab in our DFT code, 5 runs (60 to 168 atoms): 49 to 778 s each on 16 vCPUs (AMD EPYC, Intel Xeon).", "r²SCAN+rVV10 single point of a slab in our DFT code, 2 runs (168 atoms): 723 to 769 s each on 60 vCPUs (Intel Xeon).", "r²SCAN+rVV10 single point of a slab in our DFT code, 3 runs (60 to 108 atoms): 35 to 290 s each on 16 vCPUs (AMD EPYC)."]}